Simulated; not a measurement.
{"formula": "Ba4ZnNb3O12", "space_group": "Im-3m", "property": "magnetic ground state among collinear orders", "method": {"name": "r²SCAN", "program": "dft", "known_error": "On oxides and halides that come out as metals without a U in our tests, it told rightly whether a magnet has a net moment or is an antiferromagnet in 25 of 44, and gave moments to 32 of 38 that have no magnetic order. Its competing phases and elements may have used any of our builds. Put on one zero, their energies agreed within 0.13 meV per atom in nine of ten, but about one magnetic run in fifty ended in another state."}, "notes": ["The moments are spins alone, and a site's is that within a sphere whose radius is about 0.4 of its atom's shortest bond.", "The polarisation is averaged over about 0.1 eV.", "Without a U, r²SCAN can turn an insulating oxide or halide with moments into a metal.", "r²SCAN can give a metal moments that are too large, or that the real one lacks, and can choose the wrong order."], "caution": "Some of these results are doubtful; see the notes after them.", "values": {"magnetic_order": "ferromagnetic", "kind_of_order_is_decided_in_this_method": true, "net_moment_μB_per_formula_unit": 0.99, "magnetisation_T": 0.042, "site_moments_μB": {"Nb": 0.15}, "spin_polarisation_at_fermi_level_percent": 82, "list_of_orders": [{"order": "parallel spins", "energy_meV_per_magnetic_atom": -10.3}, {"order": "no moments", "energy_meV_per_magnetic_atom": 0}]}, "structure": {"cell": {"a": 8.199}, "sites": [["Ba", "8c", 0.25, 0.25, 0.25], ["Zn", "2a", 0, 0, 0], ["Nb", "6b", 0, 0.5, 0.5], ["O", "12d", 0.25, 0, 0.5], ["O", "12e", 0.2614, 0, 0]], "relaxed_in": "r²SCAN", "starting_structure": "a calculated one from the Alexandria database"}, "ground_state": {"method": "r²SCAN", "program": "dft", "energy_above_hull_meV_per_atom": 43}, "notes_on_the_results": {"notes": ["By their coarse meshes of k-points, the list's energies can be several meV off.", "The pairs that O bridges at over 140° are Nb–O–Nb at 4.10 Å (180°).", "This is the lowest state found from five collinear starts. The list's distances and energies, per Nb, are from rougher runs with fewer k-points, on the structure relaxed from parallel spins. With the full k-points, and relaxed only where that promised a gain, the best other state lies 5.9 meV per Nb higher.", "The ground state's Fermi level lies about 0.4 eV above a gap of about 2.4 eV, with 1 electron between them for every 20 atoms. A functional without exact exchange, or a high symmetry, can spread out a carrier that the real crystal traps. The minority spin has a gap of 2.80 eV, with the Fermi level within 0.05 eV of its upper edge."]}}